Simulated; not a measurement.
{"formula": "MnCuZn2", "space_group": "Fm-3m", "property": "orbital make-up of the electronic states", "method": {"name": "r²SCAN, with Löwdin's projections of the states", "program": "our DFT code", "known_error": "In our tests on 61 crystals, our DFT code and VASP agreed within 0.05 eV on a centre and 1 point on a share nine times in ten, but another choice of orbitals often changes a share by 10 to 60% of itself, and typically moves a centre by 0.1 eV, or by 0.3 for an early metal's d and 0.7 for a metal's p."}, "notes": ["Our DFT code projects the states on free atoms' orbitals, made orthogonal by Löwdin's method, and our own script averages over energy, so counts and shares are approximate.", "A shell's centre is the mean energy of the middle 80% of its filled states, over all its element's atoms, and its marks are the means around their 10% and 90% points. Its count includes its share of the bonds, so a formally empty shell has one too.", "In our tests against measurement (in arXiv:1505.05245 and arXiv:2007.11150), r²SCAN put the d states of Zn and Cd 1.6 to 3.2 eV too high.", "Energies are from the Fermi level, and states are counted down to −12 eV, or −17 for Zn 3d. A shell may have gaps between its marks, so its centre is a mean and needn't be a level. Weight in a distant band can pull a mark far out, and the centre too.", "Densities of states are of both spins, and are converged to about 5%, except beside narrow peaks and in dips. Those at the Fermi level are averaged over about 0.1 eV, so beside a steep edge they take in its tail.", "The remaining notes are on the crystal's structure and ground state.", "r²SCAN can give a metal moments that are too large, or that the real one lacks, and can choose the wrong order."], "caution": "Some of these results are doubtful; see the notes after them.", "structure": {"cell": {"a": 5.962}, "sites": [["Mn", "4a", 0, 0, 0], ["Cu", "4b", 0.5, 0.5, 0.5], ["Zn", "8c", 0.25, 0.25, 0.25]], "relaxed_in": "r²SCAN", "starting_structure": "a calculated one from the Open Quantum Materials Database"}, "values": {"filled_shells": {"Mn 3d": {"electrons_per_atom": 5.8, "centre_eV": -3.19, "lower_mark_eV": -5.0, "upper_mark_eV": -1.2}, "Cu 3d": {"electrons_per_atom": 9.8, "centre_eV": -3.36, "lower_mark_eV": -4.4, "upper_mark_eV": -2.6}, "Zn 3d": {"electrons_per_atom": 10.0, "centre_eV": -7.73, "lower_mark_eV": -8.1, "upper_mark_eV": -7.2}}, "states_at_the_fermi_level_per_eV_per_atom": 0.34, "mean_states_per_eV_per_atom_in_ranges_from_the_fermi_level": {"−1.5 to 0 eV": 0.38, "−0.3 to 0 eV": 0.33, "0 to 0.3 eV": 0.29, "0 to 1.5 eV": 0.49}, "shares_at_the_fermi_level_percent": {"Mn 3d": 41, "Cu 3d": 8, "Zn 3d": 1, "the rest": 50}, "states_at_the_fermi_level_per_eV_per_atom_of_its_element": {"Mn 3d": 0.55, "Cu 3d": 0.11, "Zn 3d": 0.008}}, "ground_state": {"method": "r²SCAN", "program": "our DFT code", "energy_above_hull_meV_per_atom": 28, "magnetic_order": "ferromagnetic"}, "notes_on_the_results": {"notes": ["Within 1.5 eV of the Fermi level the density of states, per eV and atom and averaged over about 0.1 eV, is highest (1.16) at +1.40 eV. Within 1.5 eV of the Fermi level it is lowest (0.28) at +0.25 eV.", "The rest of the states lies in shells that aren't named, such as most elements' outer s, or in no orbital, as between the atoms. At the Fermi level it is so large that the named shells are a poor description. Most metals' empty p shells aren't projected on, so their neighbours' counts and shares take in part of that weight."]}, "run_times": {"this_property": ["Our DFT code, r²SCAN single point with density of states (4 atoms, 10×10×10 k-mesh, 19×19×19 k-mesh for the density of states, spin-polarised): 30 s on 4 vCPUs (AMD EPYC)."]}}